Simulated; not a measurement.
{"formula": "Ag2SnTeSe2", "space_group": "Cmc2_1", "property": "point defect", "of": {"defect": "Te vacancy"}, "method": {"name": "r²SCAN+rVV10 supercell at one k-point, searched from several starting structures in PBEsol, corrected for its size, and set against HSE06's band edges", "program": "VASP 6.6.1, with our DFT code for the band edges and the permittivity, and pydefect 0.10.1 for the correction", "known_error": "Seven anion vacancies' levels were 0.6 eV from measured ones on average; formation energies were 0.5 eV off for Schottky and Frenkel pairs, nearly all in halides, and a like calculation of neutral oxygen vacancies was 0.8 eV off."}, "notes": ["Charges from +2 to −2 were calculated, in a supercell of 48 atoms whose images lie 10.5 Å apart. There, at one mean-value k-point, away from Γ, VASP relaxed twelve defect structures with PBEsol, and then, with r²SCAN+rVV10, the best at each charge that the defect held. A relaxation stops, often at its first step in the second functional, once it is predicted to gain under 4 meV more in the first or 8 meV in the second, and that gain is counted. One that runs out of steps may have up to 50 meV left. The size correction (after Kumagai and Oba) uses a static permittivity of 10.7 to 12.9 by axis, from our DFT code's perturbation theory with r²SCAN. That functional gives this crystal a direct gap of only 0.27 eV, so the permittivity is a rough one, from a coarse k-mesh that avoids the points of high symmetry.", "The remaining notes are on the crystal's structure and ground state.", "The ground state's two gaps alone don't show whether spin–orbit coupling has inverted the bands.", "r²SCAN+rVV10 puts Cu's and Ag's filled d levels too high, so such a compound's gap is typically 0.6 to 1.1 eV too narrow, and can close."], "caution": "Some of these results are doubtful; see the notes after them.", "structure": {"cell": {"a": 12.781, "b": 7.557, "c": 7.246}, "sites": [["Ag", "8b", 0.1724, 0.1549, 0], ["Sn", "4a", 0, 0.3161, 0.4534], ["Te", "4a", 0, 0.3271, 0.8446], ["Se", "8b", 0.1682, 0.1672, 0.3611]], "relaxed_in": "r²SCAN+rVV10", "starting_structure": "a calculated one from the Alexandria database"}, "values": {"host_band_gap_eV": 0.75, "stable_charges": [0, -1, -2], "further_charges_may_be_stable": true, "transition_levels": [{"charges": "0/-1", "above_valence_band_eV": null, "below_conduction_band_eV": null}, {"charges": "-1/-2", "above_valence_band_eV": null, "below_conduction_band_eV": null}], "formation_energy_with_fermi_level_at_valence_band_top_eV": {"0": 2.21, "-1": null, "-2": 2.91}, "formation_energy_with_fermi_level_in_mid_gap_eV": null, "growth_for_these_energies": {"favours_the_defect": "most", "chemical_potentials_from_elements_at_0_K_eV": {"Te": -0.05}, "in_equilibrium_with": ["the phases into which the crystal would decompose, in its place", "solid Ag₂Te from the Materials Project", "solid SnSe₂ from the Materials Project", "solid AgSnSe₂ from the Materials Project"]}, "opposite_growth": {"chemical_potentials_from_elements_at_0_K_eV": {"Te": 0.0}, "in_equilibrium_with": ["the phases into which the crystal would decompose, in its place", "elemental Te"], "adds_to_formation_energy_eV": 0.05}, "unpaired_electrons": {"0": 0, "-1": 1, "-2": 0}}, "ground_state": {"method": "r²SCAN+rVV10", "program": "our DFT code", "energy_above_hull_meV_per_atom": 61, "magnetic_order": "none"}, "notes_on_the_results": {"notes": ["Aligned by the mean electrostatic potential, HSE06's valence-band top lies 0.31 eV below r²SCAN+rVV10's, and its conduction-band bottom 0.21 eV above r²SCAN+rVV10's, whose gap is 0.22 eV with the supercell's settings. These values leave out spin–orbit coupling, which narrows the ground state's gap by 0.09 eV. Unless it is said below, a deep level stays put while those edges move, so its depth changes by that edge's shift.", "At a charge of 0 and −1 the hole has a wide orbital made of the band's own states, so that hole's energy is counted from the valence-band top, and moves with it from r²SCAN to HSE06. It isn't clear whether one of its orbitals shifts with a band edge from r²SCAN to HSE06, which leaves its donor level, its acceptor level, its formation energy and its level (−1/−2) unsettled.", "At a charge of 0, its 2 nearest Ag (at first 2.80 Å away) move about 0.5 Å outwards, and its 2 nearest Sn (at first 2.81 to 2.84 Å away) move about 0.5 Å inwards. At a charge of −1, with one unpaired electron and 61% of the atoms' spin on two Sn, one Te and four Se, its 2 nearest Ag (at first 2.80 Å away) move about 0.5 Å outwards, and its 2 nearest Sn (at first 2.81 to 2.84 Å away) move about 0.55 Å inwards. At a charge of −2, its 2 nearest Ag (at first 2.80 Å away) move about 0.45 Å outwards, and its 2 nearest Sn (at first 2.81 to 2.84 Å away) move about 0.65 Å inwards.", "These energies put the crystal 61 meV per atom above its competing phases of other formulas, so it is taken as level with them, which narrows the chemical potentials' range or fixes them.", "At a charge of −2 the defect can capture a hole from the valence-band top, which frees 0.48 eV. Its luminescence isn't settled, since its level (−1/−2) turns on whether one of its orbitals moves with a band edge, which is in doubt, so these numbers are only for information. The atoms then move, by 5.7 amu^½ Å in mass-weighted distance, and give 0.09 eV to phonons, so the emission peaks at 0.40 eV. Of that relaxation, 0.03 eV is the correction for the cell's size, mostly for the ions' polarisation beyond it. The motion and its forces are only those within the cell. They relax too little within the cell for the phonons' energy to be told from noise, but by a classical estimate the band is 0.16 eV wide at half its height at 300 K. As it came, that energy is 15 meV, for a Huang–Rhys factor of 5.8, which is only for information. The two states' parabolas cross 0.46 eV up, which is the classical barrier to capture without light. Any error in HSE06's gap passes into these energies.", "These numbers aren't settled, and are only for information. With the Fermi level at the valence-band top, the formation energy came out at 2.42 eV at a charge of −1. Counted from the valence-band top, the runs put the level (0/−1) at 0.21 eV and the level (−1/−2) at 0.48 eV. In mid-gap the formation energy came out at 2.05 eV.", "No growth is in equilibrium with so unstable a crystal. Its own atoms' chemical potentials are on average 0.06 eV higher than those that are used, and one element's may be many times that, which would shift the formation energies, but not the levels."]}, "run_times": {"this_property": ["Our DFT code, r²SCAN single point, 2 runs (12 atoms): 8 s (36 k-points) and 26 s (5×5×5 k-mesh) on 4 vCPUs.", "Our DFT code, r²SCAN single point with band energies, 3 runs (12 atoms, 72 k-points): from 17 s (bands at 4 k-points) to 1.8 min (bands at 76 k-points) on 4 vCPUs (Intel Xeon), summing to 2.4 min.", "Our DFT code, HSE06 single point with band energies, 2 runs (12 atoms, 60 k-points): 3.6 min (bands at 2 k-points) and 4.6 min (bands at 5 k-points) on 16 vCPUs (AMD EPYC).", "Our DFT code, HSE06 single point (12 atoms, 60 k-points): 3.1 min on 16 vCPUs (AMD EPYC).", "Our DFT code, r²SCAN single point with band energies (12 atoms, 64 k-points, bands at 4 k-points): 22 s on 4 vCPUs (AMD EPYC).", "Our DFT code, r²SCAN DFPT permittivity and Born charges with their ground state (12 atoms, 3×3×3 k-mesh): 4.0 min on 16 vCPUs (AMD EPYC).", "Our DFT code, r²SCAN DFPT Γ-point phonons with their ground state (12 atoms, 3×3×3 k-mesh): 17 min on 16 vCPUs (AMD EPYC).", "pydefect, finite-size charge corrections, 13 runs: 2 to 3 s each on 4 vCPUs (AMD EPYC), summing to 35 s.", "Its runs, timed or not, include those on the perfect crystal, and any on an element, but not those behind its hull of competing phases."]}}